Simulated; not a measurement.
{"formula": "NiCr2Te2", "space_group": "Ibam", "property": "altermagnetism and spin splitting", "method": {"name": "r²SCAN+rVV10", "program": "dft", "known_error": "Its classing of a given order agreed with a second analysis for all 137 antiferromagnets in our tests, so it is as sure as the calculated order and structure."}, "notes": ["These values belong to the calculated collinear order, which may well not be the real one, and another order would have others.", "In the calculated order, spins are opposed in all of the Cr–Cr pairs at 2.55 Å and in none at 3.03 Å. The real crystal's pattern can be another.", "The values leave out spin–orbit coupling.", "The remaining notes are on the crystal's structure and ground state.", "r²SCAN+rVV10 can give a metal moments that are too large, or that the real one lacks, and can choose the wrong order.", "r²SCAN's large moments on Cr made several metals' volumes over 5% too large in our tests.", "r²SCAN puts the magnetic metals Cr, Fe and Co too low in energy beside many of their compounds, so this crystal's energy above the hull may be too high."], "caution": "The crystal's structure or ground state is in some doubt; see the notes after the results.", "structure": {"cell": {"a": 6.252, "b": 13.348, "c": 4.919}, "sites": [["Ni", "4a", 0, 0, 0.25], ["Cr", "8j", 0.141, 0.4312, 0], ["Te", "8j", 0.2254, 0.1366, 0]], "relaxed_in": "r²SCAN+rVV10", "starting_structure": "a calculated one from the Alexandria database"}, "values": {"is_altermagnet": false, "largest_spin_moment_within_a_sphere_μB": 3.32, "best_other_order_less_best_altermagnet_meV_per_magnetic_atom": -250}, "ground_state": {"method": "r²SCAN+rVV10", "program": "dft", "energy_above_hull_meV_per_atom": 116, "magnetic_order": "antiferromagnetic"}, "notes_on_the_results": {"notes": ["It isn't an altermagnet, since a translation takes one spin's atoms to the other's, which makes the two spins' bands the same at every k-point. Of the orders that were searched, the best altermagnet lies 250 meV per Cr higher. That compares the best order of each sort on the structure and k-points of the search's rougher runs, and so leaves out what each gains by relaxing.", "The remaining notes are on the crystal's structure and ground state.", "In its magnetic order, a distortion strains the crystal by up to 0.3%, which is averaged out in the structure that is given."]}}